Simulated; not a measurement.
{"formula": "VN", "space_group": "Fm-3m", "property": "relaxed structure and ground state", "method": {"name": "BLYP", "program": "dft", "in_general": "The crystal is relaxed with density functional theory in a plane-wave PAW code, using BLYP, a GGA functional, with spin. DFT starts from a learned potential's guess (PET-MAD or PET-OMat) where that lies near the starting structure, and from the starting structure too where the guess goes far. A few collinear magnetic orders are tried wherever a moment survives, and the relaxation keeps the starting symmetry unless such an order lowers it. All this is at 0 K, for perfectly ordered crystals, without zero-point energy, spin–orbit coupling, a Hubbard U or long-range dispersion forces."}, "structure": {"cell": {"a": 4.179}, "sites": [["V", "4a", 0, 0, 0], ["N", "4b", 0.5, 0.5, 0.5]], "relaxed_in": "BLYP", "starting_structure": "a measured one from the Crystallography Open Database", "before_relaxation": {"space_group": "Fm-3m", "cell": {"a": 4.133}, "sites": [["V", "4a", 0, 0, 0], ["N", "4b", 0.5, 0.5, 0.5]]}}, "values": {"volume_Å3_per_atom": 9.12, "density_g_per_cm3": 5.91, "formation_energy_eV_per_atom": -0.887, "band_gap_eV": 0.0, "magnetic_order": "antiferromagnetic", "net_spin_moment_μB_per_formula_unit": 0.0, "largest_atomic_spin_moment_μB": 0.56}, "measured": ["Measured at an unlisted temperature: a = 4.133 Å (Sharygin et al., Minerals, 2020; COD 1557477). The relaxed volume is 3.4% larger."], "notes_on_the_results": {"notes": ["Relaxed VN: space group Fm-3m, 2 atoms in the primitive cell, 9.12 Å³ per atom, 5.91 g/cm³", "Neighbours: V has 6 N at 2.09 Å and 12 V at 2.95 Å [VN₆ octahedron]. N has 6 V at 2.09 Å.", "Formation energy: −0.887 eV per atom, from bcc V (space group Im-3m) and N₂ molecules.", "Magnetism: antiferromagnetic, with no net moment. Spins are opposed in 2/3 of the V–V pairs at 2.95 Å and in none at 4.18 Å. The spins form alternating (100) layers, 2.1 Å apart. The pairs that N bridges at over 140° are V–N–V at 4.18 Å (180°), all parallel. The moments within atomic spheres, whose radii are about 0.4 of each atom's shortest bond and so grow with it, are V ±0.56 μB. DFT often gives a metal weak moments that the real one lacks, so these may not be real.", "This is the lowest state found from six collinear starts. On the structure relaxed from parallel spins, rougher runs with fewer k-points give the states these energies in meV per V, by the share of V–V pairs that are opposed: this order (2/3 at 2.95 Å and none at 4.17 Å), −5.7; 2/3 at 2.95 Å and 1/3 at 4.17 Å (0.4 μB on V), −2.4; no moments, 0. With each relaxed and with the full k-points, this state lies 7.2 meV per V below the state without moments.", "This order strains the crystal by up to 0.8%, which is averaged out in the structure above. Before that averaging, V has 6 N (4 at 2.08 and 2 at 2.11 Å).", "Band gap (BLYP): none, so it is a metal. The density of states at the Fermi level, averaged over about 0.1 eV, is 0.93 per eV per atom."]}, "run_times": {"this_calculation": ["BLYP single point, 8 runs: from 1 s (2 atoms, 14×14×14 k-mesh, light settings) to 9 s (8 atoms, 864 k-points, spin-polarised, light settings) on 4 vCPUs (Intel Xeon), summing to 29 s.", "BLYP relaxation, 6 runs: from 7 s (2 atoms, 22×22×22 k-mesh, 4 steps) to 27 s (2 atoms, 17×17×17 k-mesh, spin-polarised, 5 steps) on 4 vCPUs (Intel Xeon), summing to 99 s.", "BLYP relaxation (4 atoms, 5,324 k-points, spin-polarised, 6 steps): 13 s on 16 vCPUs (Intel Xeon).", "BLYP single point with band energies (4 atoms, 5,324 k-points, bands at 481 k-points, spin-polarised): 25 s on 4 vCPUs (Intel Xeon).", "Together these used 14 vCPU-minutes."]}}